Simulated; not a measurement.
{"formula": "CeB4", "space_group": "P4/mbm", "property": "relaxed structure and ground state", "method": {"name": "PBE0", "program": "dft", "in_general": "The crystal is relaxed with density functional theory in a plane-wave PAW code, using PBE0, a hybrid functional with a quarter of exact exchange, with spin. DFT starts from a learned potential's guess (PET-MAD or PET-OMat) where that lies near the starting structure, and from the starting structure too where the guess goes far. A few collinear magnetic orders are tried wherever a moment survives, and the relaxation keeps the starting symmetry unless such an order lowers it. All this is at 0 K, for perfectly ordered crystals, without zero-point energy, spin–orbit coupling, a Hubbard U or long-range dispersion forces. Here r²SCAN relaxes each crystal first and searches its magnetic orders. PBE0 then relaxes it again on a coarser k-mesh, and its energy is corrected to the usual mesh by the change that r²SCAN shows between the two. In HSE06, where we tested it, that leaves an error of about 2 meV per atom in an insulator, and up to 20 in a metal. Where both functionals give a crystal no moments and a gap of over 0.15 eV, and r²SCAN shows that the coarser mesh displaces its structure, that is corrected in the same way.", "caveats": ["Elemental Ce has several states of the f electrons in PBE0, and we haven't checked that the lowest is found. So a formation energy is less sure than usual."]}, "notes": ["Ce's 4f electrons are in the valence. Functionals often place such levels poorly, and we haven't tested PBE0 on them.", "PBE0 began from r²SCAN's result, and ran on a coarser k-mesh. Its energy is corrected to the usual mesh by the change that r²SCAN shows between the two, which in a metal leaves it uncertain by 5 to 20 meV per atom.", "Elemental Ce has several states of the f electrons in PBE0, and we haven't checked that the lowest is found. So a formation energy is less sure than usual."], "structure": {"cell": {"a": 7.125, "c": 4.024}, "sites": [["Ce", "4g", 0.1876, 0.6876, 0], ["B", "4e", 0, 0, 0.201], ["B", "4h", 0.4118, 0.9118, 0.5], ["B", "8j", 0.0386, 0.176, 0.5]], "relaxed_in": "PBE0", "starting_structure": "a measured one from the Crystallography Open Database", "before_relaxation": {"space_group": "P4/mbm", "cell": {"a": 7.203, "c": 4.101}, "sites": [["Ce", "4g", 0.1855, 0.6855, 0], ["B", "4e", 0, 0, 0.202], ["B", "4h", 0.412, 0.912, 0.5], ["B", "8j", 0.0388, 0.1745, 0.5]]}}, "values": {"volume_Å3_per_atom": 10.21, "density_g_per_cm3": 5.96, "formation_energy_eV_per_atom": -0.55, "band_gap_eV": 0.0, "magnetic_order": "none"}, "measured": ["Measured at an unlisted temperature: a = 7.203 Å and c = 4.101 Å (Zeitschrift für Naturforschung B 62, 896, 2007; COD 7209492). The relaxed volume is 4.0% smaller. In the measured cell, the relaxed fractional coordinates put every atom within 0.03 Å of its measured place."], "notes_on_the_results": {"notes": ["Relaxed CeB₄: space group P4/mbm, 20 atoms in the primitive cell, 10.21 Å³ per atom, 5.96 g/cm³", "Neighbours: Ce has 18 B at 2.72 to 3.03 Å and 5 Ce (4 at 3.67 and 1 at 3.78 Å). B1 has 5 B (1 at 1.62 and 4 at 1.76 Å) and 4 Ce at 2.72 Å. B2 has 3 B (2 at 1.72 and 1 at 1.78 Å) and 6 Ce (4 at 2.90 and 2 at 3.03 Å). B3 has 5 B (1 at 1.72, 2 at 1.76 and 2 at 1.82 Å) and 4 Ce (2 at 2.75 and 2 at 2.80 Å).", "Formation energy: −0.550 eV per atom, from double hcp Ce (space group P6_3/mmc, ferromagnetic in the lowest state that our search found in PBE0; PBE0 puts this form 16 meV per atom lower than fcc Ce) and α-rhombohedral B (space group R-3m).", "Magnetism: no moments. r²SCAN gives moments, which didn't survive in PBE0. Weak ones can be lost as a run starts, so that isn't certain.", "r²SCAN had relaxed the crystal to 10.50 Å³ per atom.", "Band gap (PBE0): none, so it is a metal."]}, "run_times": {"this_calculation": ["r²SCAN single point, 6 runs (20 atoms): from 11 s (54 k-points) to 71 s (160 k-points, spin-polarised, light settings) on 4 vCPUs (AMD EPYC), summing to 3.6 min.", "r²SCAN single point, 13 runs (spin-polarised): from 20 s (20 atoms, 192 k-points, light settings) to 95 s (40 atoms, 96 k-points, light settings) on 16 vCPUs, summing to 12 min.", "r²SCAN relaxation, 2 runs (20 atoms, 180 k-points, spin-polarised, 6 steps): 75 to 91 s each on 16 vCPUs (AMD EPYC).", "PBE0 relaxation, 2 runs (20 atoms, 54 k-points, spin-polarised, 7 steps): 6.1 to 6.7 min each on 16 vCPUs (AMD EPYC).", "Together these used 7.5 vCPU-hours."]}}